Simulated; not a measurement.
{"formula": "BaEu2ZnO5", "space_group": "Pnma", "property": "relaxed structure and ground state", "method": {"name": "PBEsol", "program": "dft", "in_general": "The crystal is relaxed with density functional theory in a plane-wave PAW code, using PBEsol, a GGA functional, with spin. DFT starts from a learned potential's guess (PET-MAD or PET-OMat) where that lies near the starting structure, and from the starting structure too where the guess goes far. A few collinear magnetic orders are tried wherever a moment survives, and the relaxation keeps the starting symmetry unless such an order lowers it. All this is at 0 K, for perfectly ordered crystals, without zero-point energy, spin–orbit coupling, a Hubbard U or long-range dispersion forces.", "caveats": ["PBEsol puts Eu's filled 4f levels too high, which narrows the gap of a compound of divalent Eu or closes it, and its volume can be 10% too small.", "The ground state's runs didn't search the filling of the open d or f shell, so a state of lower energy, perhaps with a gap, may have been missed."]}, "notes": ["PBEsol puts Eu's filled 4f levels too high, which narrows the gap of a compound of divalent Eu or closes it, and its volume can be 10% too small."], "caution": "Some of these results are doubtful; see the notes after them.", "structure": {"cell": {"a": 12.417, "b": 5.732, "c": 7.151}, "sites": [["Ba", "4c", 0.0996, 0.25, 0.0741], ["Eu", "4c", 0.2085, 0.25, 0.6169], ["Eu", "4c", 0.426, 0.25, 0.8947], ["Zn", "4c", 0.3499, 0.25, 0.3056], ["O", "4c", 0.4025, 0.25, 0.5658], ["O", "8d", 0.0642, 0.5058, 0.6703], ["O", "8d", 0.2249, 0.0042, 0.3531]], "relaxed_in": "PBEsol", "starting_structure": "a measured one from the Crystallography Open Database", "before_relaxation": {"space_group": "Pnma", "cell": {"a": 12.536, "b": 5.791, "c": 7.179}, "sites": [["Ba", "4c", 0.0991, 0.25, 0.0762], ["Eu", "4c", 0.2075, 0.25, 0.6182], ["Eu", "4c", 0.4253, 0.25, 0.8977], ["Zn", "4c", 0.3503, 0.25, 0.3092], ["O", "4c", 0.4022, 0.25, 0.5833], ["O", "8d", 0.0632, 0.5052, 0.6662], ["O", "8d", 0.2216, 0.0025, 0.353]]}}, "values": {"volume_Å3_per_atom": 14.14, "density_g_per_cm3": 7.66, "formation_energy_eV_per_atom": -2.596, "band_gap_eV": 0.0, "magnetic_order": "ferromagnetic", "net_spin_moment_μB_per_formula_unit": 12.0, "largest_atomic_spin_moment_μB": 6.0}, "measured": ["Measured at an unlisted temperature: a = 12.536 Å, b = 5.791 Å and c = 7.179 Å (Kaduk et al., Journal of Research of the National Institute of Standards and Technology, 1999; COD 1521348). The relaxed volume is 2.3% smaller. In the measured cell, the relaxed fractional coordinates put every atom within 0.13 Å of its measured place."], "notes_on_the_results": {"notes": ["Relaxed BaEu₂ZnO₅: space group Pnma, 36 atoms in the primitive cell, 14.14 Å³ per atom, 7.66 g/cm³", "Neighbours: Ba has 11 O at 2.64 to 3.27 Å and 1 Zn at 3.22 Å. Eu1 and Eu2 have 7 O at 2.30 to 2.44 Å and 1 Zn at 2.84 to 3.09 Å. Zn has 5 O (1 at 1.97, 2 at 2.01 and 2 at 2.12 Å) and 2 Eu at 2.84 and 3.09 Å [ZnO₅ square pyramid]. O1 has 1 Zn at 1.97 Å, 2 Eu at 2.37 and 2.44 Å and 3 Ba (1 at 2.64 and 2 at 2.87 Å). O2 and O3 have 1 Zn at 2.01 to 2.12 Å, 3 Eu at 2.30 to 2.42 Å and 2 Ba at 2.90 to 3.27 Å. The shortest Eu–Eu distance is 3.35 Å, Ba–Eu 3.54 Å and Ba–Ba 3.93 Å.", "Formation energy: −2.596 eV per atom, from bcc Ba (space group Im-3m), bcc Eu (space group Im-3m, antiferromagnetic in PBEsol), hcp Zn (space group P6_3/mmc) and O₂ molecules.", "A moment of about 6 μB marks Eu as trivalent, or nearly so. The real trivalent ion has no moment in its ground state, since its orbital moment, which is left out here, cancels its spin. Functionals also tend to put its one empty majority-spin 4f level too low, which can make a gap far too narrow.", "Magnetism: ferromagnetic, with a net moment of 12.00 μB per formula unit (μ₀M = 1.099 T). The pairs that O bridges at over 140° are Eu–O–Eu at 4.70 Å (164°). The moments within atomic spheres, whose radii are about 0.4 of each atom's shortest bond and so grow with it, are Eu1 6.00, Eu2 5.98, O1 −0.05, O2 −0.09, O3 −0.11 μB.", "This is the lowest state found from 16 collinear starts. On the structure relaxed from parallel spins, rougher runs with fewer k-points give the states these energies in meV per Eu, by the share of pairs that are opposed: parallel, 0; none of Eu1–Eu2 at 3.35 Å, none at 3.51 Å, half at 3.68 Å, half of Eu1–Eu1 at 4.70 Å and none of Eu1–Eu2 at 5.83 Å, +34; none of Eu1–Eu2 at 3.35 Å, all at 3.51 Å, none at 3.68 Å, none of Eu1–Eu1 at 4.70 Å and none of Eu1–Eu2 at 5.83 Å, +37; all of Eu1–Eu2 at 3.35 Å, none at 3.51 Å, none at 3.68 Å, all of Eu1–Eu1 at 4.70 Å and all of Eu1–Eu2 at 5.83 Å, +50. With each relaxed and with the full k-points, the best other state lies 33 meV per Eu higher. The list leaves out further states, from +38 up.", "Band gap (PBEsol): none, as the valence and conduction bands overlap, by at least 0.07 eV. The density of states at the Fermi level, averaged over about 0.1 eV, is 1.43 per eV per atom. Its spin polarisation is 100%, in favour of the majority spin. It is a half-metal: the minority spin has a gap of 3.38 eV, with the Fermi level 0.71 eV above the gap's lower edge. But PBEsol puts europium's filled 4f states too high, which often closes a gap, and makes what is said of the two spins unreliable. The electrons here nearly fill whole bands, so the real crystal may well be a semiconductor."], "on_the_method": {"caveats": ["A moment of about 6 μB marks Eu as trivalent, or nearly so. The real trivalent ion has no moment in its ground state, since its orbital moment, which is left out here, cancels its spin. Functionals also tend to put its one empty majority-spin 4f level too low, which can make a gap far too narrow.", "The density of states at the Fermi level, averaged over about 0.1 eV, is 1.43 per eV per atom. Its spin polarisation is 100%, in favour of the majority spin. It is a half-metal: the minority spin has a gap of 3.38 eV, with the Fermi level 0.71 eV above the gap's lower edge. But PBEsol puts europium's filled 4f states too high, which often closes a gap, and makes what is said of the two spins unreliable."]}}, "run_times": {"this_calculation": ["The learned potential PET-OMat, first guess at the structure, which DFT may not use (36 atoms): 14 s on 4 vCPUs (AMD EPYC).", "PBEsol single point (36 atoms, 16 k-points, spin-polarised): 45 s on 4 vCPUs (AMD EPYC).", "PBEsol single point, 20 runs (spin-polarised): from 15 s (36 atoms, 40 k-points, light settings) to 81 s (72 atoms, 90 k-points) on 16 vCPUs, summing to 9.9 min.", "PBEsol relaxation, 2 runs (spin-polarised): 73 s (36 atoms, 105 k-points, 7 steps) and 1.7 min (72 atoms, 54 k-points, 4 steps) on 16 vCPUs.", "PBEsol single point with band energies, 2 runs (36 atoms, 180 k-points, spin-polarised): 43 s (bands at 4 k-points) and 99 s (bands at 108 k-points) on 16 vCPUs (AMD EPYC).", "Together these used 4.1 vCPU-hours."]}}